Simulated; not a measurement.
{"formula": "CaPd2SbH", "space_group": "Cmcm", "property": "plasma frequency and Fermi velocity", "method": {"name": "r²SCAN", "program": "The DFT code and BoltzTraP2 26.3.1", "known_error": "In our tests on 28 metals, its plasma frequencies missed the measured ones by 13% in the median and were mostly too high, most of all in the magnets Fe and FeSn, at 1.7 and 2.6 times the measured."}, "notes": ["BoltzTraP2 interpolated the bands from 505 irreducible k-points. The sums over the Fermi surface are at 300 K, without spin–orbit coupling. The plasma frequency is Drude's, unscreened. All electrons are taken to have one mean free path λ, which isn't calculated. Correlations that make electrons heavier are left out."], "values": {"plasma_frequency_eV": 3.98, "rms_fermi_velocity_1e5_m_per_s": 6.2, "resistivity_times_mean_free_path_1e-16_ohm_m2": 20.4, "lowest_plasma_frequency_eV": 2.94, "highest_plasma_frequency_eV": 4.79, "resistivity_times_mean_free_path_along_best_axis_1e-16_ohm_m2": 15.2, "resistivity_times_mean_free_path_along_worst_axis_1e-16_ohm_m2": 35.6}, "structure": {"cell": {"a": 4.1, "b": 11.364, "c": 7.507}, "sites": [["Ca", "4c", 0, 0.452, 0.25], ["Pd", "8f", 0, 0.1508, 0.0536], ["Sb", "4c", 0, 0.7308, 0.25], ["H", "4a", 0, 0, 0]], "relaxed_in": "r²SCAN", "starting_structure": "a calculated one from the Alexandria database"}, "ground_state": {"method": "r²SCAN", "program": "dft", "energy_above_hull_meV_per_atom": 7, "magnetic_order": "none"}, "notes_on_the_results": {"notes": ["The plasma frequency is 4.79 eV along a, 3.98 along c and 2.94 along b, with a root mean square of 3.98. On their own k-mesh, these sums have 0.28 states per eV and atom at the Fermi level.", "The resistivity times λ is 15.2 × 10⁻¹⁶ Ω m² along a, 18.9 along c and 35.6 along b, with a harmonic mean of 20.4."]}, "run_times": {"this_property": ["r²SCAN single point with band energies, 5 runs (10 atoms, 240 k-points): from 7 s (bands at 88 k-points) to 58 s (bands at 320 k-points) on 16 vCPUs (Intel Xeon), summing to 1.9 min.", "BoltzTraP2, band interpolation and Boltzmann transport, 3 runs (10 atoms, 4 bands): from 4 s (228 irreducible k-points) to 6 s (88 irreducible k-points) on 4 vCPUs (AMD EPYC), summing to 15 s.", "Together these used 32 vCPU-minutes."]}}